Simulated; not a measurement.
{"formula": "VMoAl", "space_group": "Cmcm", "property": "optical response and colour of a metal", "method": {"name": "r²SCAN", "program": "dft", "known_error": "In our tests on 21 metals, its reflectance near 633 nm missed the measured one by 4 percentage points in the median, but by 19 to 28 in copper, TiN and AuAl₂, and in an earlier test by 38 in VN."}, "notes": ["The spectrum is that of independent particles, without local fields or spin–orbit coupling. The free electrons' damping isn't calculated, but taken as 0.1 eV. The transitions between bands are smeared by 0.1 eV, and their lifetimes, which would smooth peaks and dips, are left out.", "A reflectance is a flat surface's at normal incidence, and the colour is that of its mirror reflection in daylight. They and ε are means over polarisations. The film is free-standing and has that mean ε, and the sunlight is AM1.5G. The sphere is far smaller than the wavelength, and a value for a range is a mean over photon energy. The dip is the lowest clear local minimum from 390 to 750 nm, and its place is only rough.", "The lowest plasmon is taken as the first energy at which ε₁ rises through zero with an ε₂ under 2, or under 5 if that zero is sharp. The strongest peak of energy loss can lie far higher. Over 8 eV ε₁ often grazes zero, so the plasmon can be many eV wide, and another zero could have counted. Its energy hasn't been tested against measurement."], "structure": {"cell": {"a": 4.298, "b": 9.35, "c": 4.331}, "sites": [["V", "4c", 0, 0.2492, 0.25], ["Mo", "4c", 0, 0.5944, 0.25], ["Al", "4c", 0, 0.9132, 0.25]], "relaxed_in": "r²SCAN", "starting_structure": "a calculated one from the Alexandria database"}, "values": {"unscreened_plasma_energy_of_free_electrons_eV": 4.63, "least_unscreened_plasma_energy_over_polarisations_eV": 3.77, "polarisation_of_plasmon_and_onset": "along a", "lowest_plasmon_eV": 20.14, "interband_onset_eV": null, "reflectance_percent": {"450 nm": 56, "550 nm": 55, "633 nm": 56, "650 nm": 56}, "permittivity_at_633_nm": {"ε1": 3.2, "ε2": 26}, "dip_in_reflectance": {"wavelength_nm": 520, "reflectance_percent": 53}, "interband_ε2": {"0.5 eV": 47, "0.75 eV": 40, "1 eV": 41, "1.25 eV": 35, "1.5 eV": 34, "2 eV": 26, "3 eV": 23, "5 eV": 9.1}, "colour_CIELAB": {"L*": 79, "a*": 2, "b*": -1, "C*": 2}, "sunlight_absorbed_by_an_opaque_piece_percent": 40, "daylight_through_a_10_nm_film_percent": 18, "width_of_hyperbolic_range_eV": 0.0, "absorption_of_a_small_sphere_in_water_um2_per_um3": {"400 to 700 nm": 10, "700 to 1350 nm": 3.9}, "mean_interband_ε2_from_800_to_2500_nm": 39}, "ground_state": {"method": "r²SCAN", "program": "dft", "energy_above_hull_meV_per_atom": 56, "magnetic_order": "none"}, "notes_on_the_results": {"notes": ["The free electrons' plasma energy is 4.63 eV (5.8 along a, 4.0 along b and 3.8 along c). The plasmon is given for light polarised along a, where the crystal conducts best. That polarisation's ε₁ first rises through zero at 1.43 eV, but with an ε₂ of 25 that is too damped to count as a plasmon. The lowest zero that is sharp, or has little loss, is the plasmon at 20.14 eV.", "For light polarised along a, the ε₂ of the transitions between bands is already over 1 at 0.3 eV, the lowest energy that is looked at, so no onset is given. A clear window, in which it stays under 1 just above the plasmon, is looked for only where the plasmon lies under 5 eV.", "At 633 nm, depending on the polarisation, it reflects 54% along a, 56% along b and 58% along c, a contrast of 4 points.", "The absorption of a small sphere of it in water has no strong, clear peak between 0.5 and 5 eV, but rises to 58 μm² per μm³ by 5 eV. The sphere's plasmon needs ε₁ near −3.5 and a small ε₂.", "From 0.54 eV to 1.42 eV, ε₁ is negative for one polarisation and positive for another, and that is the widest of several such stretches. But to count as hyperbolic it has to be larger in size than ε₂ in both, and no such range is 0.05 eV wide. Within that stretch it comes nearest at 0.99 eV, where ε is −16 + 34i along a, 17 + 38i along b and 17 + 56i along c."]}, "run_times": {"this_property": ["r²SCAN single point with independent-particle optics (6 atoms, 720 k-points, 360-point k-mesh for the optics, 80 bands, k·p interpolation between the k-points): 57 s on 4 vCPUs (Intel Xeon)."]}}